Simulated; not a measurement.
{"material": "amorphous SiO₂/largely crystalline HfO₂ with an oxide layer of 50% Nb and 50% W", "family": "dipole layers between amorphous silica and largely crystalline hafnia", "design": {"dopant": "W", "codopant": "Nb", "share": 50}, "added_cations_1e14_per_cm2": {"Nb": 3.63, "W": 3.63}, "method": "Learned potentials made this structure. NEP89 quenched the two films, and PET-MAD relaxed them, and then, with every mass set to 25 u, melted the middle of the stack at 5000 K, held it at 3200 K for 4.5 ps, cooled it to 1400 K in 9 ps and then to 100 K, and relaxed it. r²SCAN at 500 eV (PAW, Γ point, dipole correction) then relaxed it for up to 12 steps, towards 0.12 eV/Å. Atoms tagged 0 stayed where the potentials put them, and those tagged 2 moved as one body. The undoped stacks' and crystalline oxides' values were calculated beforehand in the DFT code, with the same PAW files. A threshold shift is the vacuum step of a blank, which is the same stack with a layer of HfO₂, less this stack's.", "check_against_measurements": "This method missed its check: for six elements, differences between mean shifts were 0.32 V off, where 0.25 was allowed and predicting no change gives 0.44. That supports a large change's direction, and not its size. The other quantities are unchecked. No measured shift was compared for Nb. No measured shift was compared for W.", "limits": "There is no silicon channel, gate metal or fixed charge, and the layer was put at the interface by hand. The potentials have no explicit long-range electrostatics. PET-MAD's energies favour large dipoles more than r²SCAN's do, so it probably exaggerates differences between layers. The slab's free faces can set its gap. The melt's height is fixed by an assumed volume for each oxide, which the added thickness mostly repeats.", "note": "This is one small glass. Its step scatters from glass to glass by 0.6 to 1.2 V, depending on the layer, so only the mean of many is a prediction. A state's shares are as the DFT code divides it among the atoms, and another division would give other shares.", "zero_of_the_shifts": "The blank only adds HfO₂ to HfO₂, which should shift nothing, yet its vacuum step lies 0.26 ± 0.05 V from that of the stack with no layer, for an unknown cause. So the zero of these shifts is unsure by about that much, and those from the blank were mostly more negative than the measured ones. This layer's mean shift is negative from the blank and positive from the stack with no layer, so the calculation doesn't show which way it moves a threshold.", "threshold_shift_of_all_cells_V": {"mean": -0.251, "standard_error": 0.067, "cells": 125, "mean_from_the_stack_with_no_layer": 0.015}, "r2SCAN": {"vacuum_step_hafnia_less_silica_eV": -1.829, "slab_gap_eV": 3.687, "highest_filled_state_shares": {"O": 0.95, "Si": 0.0, "Hf": 0.04, "Nb": 0.01, "W": 0.01}, "lowest_empty_state_shares": {"O": 0.33, "Si": 0.0, "Hf": 0.06, "Nb": 0.51, "W": 0.09}, "threshold_shift_V": 1.061, "largest_force_left_eV_per_angstrom": 0.227, "dopants": {"Nb": {"effective_coordination_number": 4.71, "oxygen_bond_angstrom": 1.926, "share_of_its_oxygens_on_Si": 0.28, "share_of_its_oxygens_on_Hf": 0.5}, "W": {"effective_coordination_number": 4.1, "oxygen_bond_angstrom": 1.801, "share_of_its_oxygens_on_Si": 0.11, "share_of_its_oxygens_on_Hf": 0.61}}, "Si_O_Si_bridges": 43, "oxygens_on_one_Si": 10, "O_O_bonds": 0}, "structure_from_the_learned_potentials": {"cell_angstrom": [10.5, 10.5, 31.0], "elements": "O Si Si O O Si Si O O Si O O O O O O Si Si O O O O O Si O O O O O Si O O Si Si Si O O O O O Si O Si O O Si O Si O O O O O O Si Si Si O Si O Si O O O O O Si Si Si O O O O O Hf O O O O O Hf O Hf O Hf O O O O Hf O O O O O Hf O Hf Hf O Hf O O Hf Hf O O O O Hf O O Hf O O Hf Hf O Hf Hf O Hf Hf O O O Hf O O O O Hf O Hf O O Hf Hf O O O O O O O Nb O O O O O O W O O W O Nb O O Nb W O Nb W O O O O O O O O O", "tags": "100010010110110111110011000011111010011100101100100110011100101100100111222212212121221211222221122221211212112212211212111111212112211222111111111111111111111111111111111111", "positions_angstrom": [[2.593, 1.252, 10.286], [0.858, 0.258, 6.848], [0.683, 7.931, 6.5], [0.767, 7.976, 8.13], [5.121, 5.854, 12.581], [5.648, 7.048, 6.754], [1.409, 3.101, 6.913], [0.816, 2.525, 19.784], [6.904, 7.275, 5.702], [3.19, 0.696, 11.667], [9.246, 10.413, 12.187], [8.52, 2.298, 8.375], [4.758, 0.505, 11.342], [6.796, 9.956, 12.439], [2.857, 6.079, 8.22], [2.446, 9.85, 12.143], [1.767, 5.717, 12.213], [9.385, 1.334, 11.474], [0.367, 8.673, 13.026], [2.31, 8.452, 9.805], [10.346, 3.455, 6.655], [1.143, 9.414, 5.966], [2.385, 4.863, 19.817], [9.804, 8.921, 11.85], [4.306, 6.373, 6.098], [8.108, 4.556, 7.154], [7.948, 8.412, 7.787], [8.141, 2.042, 5.902], [8.907, 7.598, 11.713], [8.108, 2.974, 9.782], [7.795, 5.163, 11.987], [1.681, 10.29, 17.006], [5.119, 6.956, 11.437], [8.178, 8.204, 6.166], [5.688, 9.698, 11.26], [1.36, 10.481, 8.371], [1.685, 6.778, 5.972], [1.271, 3.39, 11.011], [6.33, 9.567, 9.781], [2.32, 7.107, 12.878], [8.206, 0.493, 6.456], [6.148, 6.028, 7.903], [10.343, 3.841, 11.644], [6.993, 0.261, 7.551], [0.204, 5.188, 12.473], [1.982, 8.67, 13.159], [1.627, 2.932, 8.5], [8.802, 3.104, 6.979], [10.289, 9.178, 10.32], [5.395, 8.51, 7.484], [6.852, 3.969, 9.405], [9.364, 3.87, 10.331], [4.172, 6.596, 10.216], [9.749, 0.4, 6.97], [2.838, 5.842, 6.626], [1.355, 2.208, 9.925], [8.007, 6.437, 11.005], [6.58, 7.135, 10.804], [6.639, 9.308, 8.219], [1.596, 1.596, 6.28], [0.685, 3.808, 16.306], [2.412, 4.269, 6.34], [4.791, 8.491, 11.858], [7.923, 1.76, 10.833], [9.667, 7.594, 5.976], [8.064, 9.692, 5.461], [2.699, 6.858, 9.643], [0.899, 9.18, 9.221], [7.376, 5.182, 8.471], [8.368, 6.068, 9.439], [10.48, 1.347, 10.248], [1.708, 6.016, 10.613], [4.509, 6.617, 23.728], [4.179, 8.367, 25.539], [3.03, 10.117, 25.113], [6.988, 4.867, 25.492], [8.623, 3.267, 20.328], [9.432, 8.37, 25.536], [7.03, 10.12, 23.533], [8.629, 6.538, 16.6], [0.366, 1.367, 24.006], [0.943, 4.838, 17.552], [5.623, 4.866, 24.014], [5.864, 9.901, 19.842], [3.033, 3.117, 25.11], [1.735, 4.872, 25.489], [2.631, 9.088, 14.594], [7.036, 6.611, 23.531], [0.931, 7.098, 19.543], [7.177, 10.101, 21.438], [4.506, 3.117, 23.72], [4.505, 10.12, 23.728], [9.758, 6.621, 23.723], [1.734, 1.367, 25.479], [9.431, 4.872, 25.539], [1.91, 10.28, 21.395], [3.352, 4.889, 21.972], [8.286, 6.618, 25.116], [5.621, 1.369, 24.017], [9.429, 1.363, 25.534], [8.285, 3.118, 25.121], [1.841, 4.086, 15.248], [1.781, 3.121, 23.526], [1.977, 3.387, 21.337], [4.443, 5.258, 20.291], [7.036, 3.118, 23.534], [4.95, 3.274, 20.227], [9.757, 3.121, 23.73], [0.446, 1.308, 21.906], [4.686, 8.381, 19.15], [9.751, 10.117, 23.718], [6.99, 8.367, 25.484], [7.967, 4.603, 16.342], [1.781, 10.114, 23.526], [1.785, 6.617, 23.526], [6.848, 2.992, 21.29], [7.168, 6.85, 21.459], [4.175, 1.372, 25.538], [6.346, 4.445, 13.203], [3.033, 6.616, 25.114], [0.914, 2.335, 16.896], [4.555, 1.114, 20.05], [1.88, 6.471, 21.423], [6.225, 4.936, 21.762], [0.635, 4.841, 21.891], [0.716, 10.309, 19.721], [0.372, 4.871, 24.012], [3.727, 6.392, 18.299], [1.738, 8.369, 25.483], [9.795, 2.547, 12.506], [0.857, 8.396, 21.753], [8.284, 10.117, 25.115], [6.987, 1.372, 25.494], [9.806, 8.564, 20.075], [5.97, 8.395, 21.964], [4.178, 4.863, 25.533], [0.37, 8.371, 24.008], [5.619, 8.368, 24.014], [3.056, 1.804, 12.818], [6.613, 1.757, 19.326], [8.582, 6.68, 19.946], [5.727, 1.258, 21.826], [7.257, 2.65, 16.649], [4.16, 9.421, 17.41], [8.729, 10.369, 20.087], [9.599, 1.658, 20.451], [8.215, 1.422, 21.85], [7.153, 10.417, 17.251], [9.043, 8.406, 18.274], [7.02, 5.178, 14.799], [5.89, 6.752, 19.906], [6.55, 2.338, 13.274], [7.654, 1.406, 17.871], [1.646, 7.37, 16.889], [8.008, 0.482, 14.784], [7.801, 6.989, 18.139], [7.27, 5.154, 18.158], [1.388, 1.158, 18.239], [8.493, 8.466, 21.648], [9.712, 3.957, 15.755], [3.093, 3.182, 14.127], [1.888, 6.281, 18.17], [2.704, 4.548, 12.817], [3.325, 10.236, 15.932], [6.593, 0.63, 13.864], [3.545, 7.231, 20.684], [5.206, 0.054, 14.84], [3.42, 9.812, 20.182], [6.319, 7.882, 17.757], [3.014, 1.548, 21.382], [4.736, 3.752, 14.438], [3.145, 1.552, 18.58], [3.159, 1.532, 15.473], [9.434, 1.471, 18.32]]}, "structure_after_r2SCAN": {"cell_angstrom": [10.5, 10.5, 31.0], "elements": "O Si Si O O Si Si O O Si O O O O O O Si Si O O O O O Si O O O O O Si O O Si Si Si O O O O O Si O Si O O Si O Si O O O O O O Si Si Si O Si O Si O O O O O Si Si Si O O O O O Hf O O O O O Hf O Hf O Hf O O O O Hf O O O O O Hf O Hf Hf O Hf O O Hf Hf O O O O Hf O O Hf O O Hf Hf O Hf Hf O Hf Hf O O O Hf O O O O Hf O Hf O O Hf Hf O O O O O O O Nb O O O O O O W O O W O Nb O O Nb W O Nb W O O O O O O O O O", "tags": "100010010110110111110011000011111010011100101100100110011100101100100111222212212121221211222221122221211212112212211212111111212112211222111111111111111111111111111111111111", "positions_angstrom": [[2.568, 1.293, 10.343], [0.858, 0.258, 6.848], [0.683, 7.931, 6.5], [0.767, 7.976, 8.13], [5.192, 5.873, 12.59], [5.648, 7.048, 6.754], [1.409, 3.101, 6.913], [0.765, 3.448, 20.008], [6.904, 7.275, 5.702], [3.184, 0.784, 11.733], [9.2, 10.472, 12.183], [8.52, 2.298, 8.375], [4.737, 0.54, 11.367], [6.732, 10.009, 12.493], [2.857, 6.079, 8.22], [2.45, 9.937, 12.242], [1.733, 5.866, 12.241], [9.372, 1.396, 11.488], [0.298, 8.775, 13.071], [2.341, 8.491, 9.778], [10.346, 3.455, 6.655], [1.143, 9.414, 5.966], [2.327, 5.767, 20.078], [9.763, 8.981, 11.861], [4.306, 6.373, 6.098], [8.108, 4.556, 7.154], [7.948, 8.412, 7.787], [8.141, 2.042, 5.902], [8.86, 7.661, 11.698], [8.114, 2.993, 9.778], [7.84, 5.204, 11.995], [1.606, 11.078, 17.251], [5.126, 6.955, 11.425], [8.178, 8.204, 6.166], [5.672, 9.736, 11.27], [1.36, 10.481, 8.371], [1.685, 6.778, 5.972], [1.274, 3.458, 11.003], [6.336, 9.588, 9.794], [2.248, 7.24, 12.996], [8.206, 0.493, 6.456], [6.148, 6.028, 7.903], [10.348, 3.901, 11.64], [6.993, 0.261, 7.551], [0.206, 5.239, 12.496], [1.906, 8.818, 13.288], [1.627, 2.932, 8.5], [8.802, 3.104, 6.979], [10.323, 9.202, 10.353], [5.395, 8.51, 7.484], [6.852, 3.969, 9.405], [9.367, 3.894, 10.328], [4.115, 6.55, 10.273], [9.749, 0.4, 6.97], [2.838, 5.842, 6.626], [1.348, 2.249, 9.942], [8.006, 6.464, 10.981], [6.56, 7.103, 10.73], [6.639, 9.308, 8.219], [1.596, 1.596, 6.28], [0.899, 4.621, 16.378], [2.412, 4.269, 6.34], [4.802, 8.494, 11.829], [7.91, 1.808, 10.853], [9.667, 7.594, 5.976], [8.064, 9.692, 5.461], [2.684, 6.886, 9.638], [0.899, 9.18, 9.221], [7.376, 5.182, 8.471], [8.383, 6.072, 9.425], [10.472, 1.391, 10.269], [1.63, 6.163, 10.645], [4.452, 7.573, 23.976], [4.122, 9.322, 25.787], [2.973, 11.072, 25.361], [6.93, 5.823, 25.741], [8.598, 4.167, 20.514], [9.375, 9.325, 25.784], [6.973, 11.076, 23.781], [8.392, 7.782, 16.369], [0.309, 2.323, 24.254], [1.468, 5.688, 17.49], [5.566, 5.822, 24.262], [5.841, 10.88, 20.082], [2.976, 4.072, 25.358], [1.678, 5.828, 25.737], [2.416, 9.36, 14.754], [6.979, 7.567, 23.779], [0.853, 7.878, 19.791], [7.162, 11.035, 21.695], [4.449, 4.073, 23.968], [4.448, 11.075, 23.976], [9.7, 7.576, 23.971], [1.677, 2.323, 25.727], [9.374, 5.828, 25.787], [1.892, 11.245, 21.647], [3.269, 5.831, 22.235], [8.229, 7.573, 25.364], [5.564, 2.325, 24.266], [9.372, 2.318, 25.782], [8.227, 4.074, 25.369], [1.954, 4.461, 15.206], [1.724, 4.077, 23.775], [1.874, 4.3, 21.583], [4.396, 6.171, 20.576], [6.979, 4.073, 23.783], [4.912, 4.212, 20.481], [9.7, 4.077, 23.979], [0.422, 2.285, 22.152], [4.667, 9.309, 19.471], [9.694, 11.073, 23.966], [6.933, 9.322, 25.733], [8.166, 5.727, 16.332], [1.724, 11.07, 23.774], [1.728, 7.572, 23.774], [6.841, 3.925, 21.53], [7.113, 7.804, 21.672], [4.118, 2.327, 25.787], [6.448, 4.564, 13.318], [2.976, 7.572, 25.362], [0.823, 3.203, 17.126], [4.531, 2.075, 20.287], [1.812, 7.385, 21.67], [6.202, 5.869, 22.013], [0.549, 5.774, 22.143], [0.711, 11.276, 19.98], [0.315, 5.827, 24.26], [3.802, 7.236, 18.58], [1.68, 9.325, 25.731], [9.808, 2.608, 12.516], [0.802, 9.347, 21.971], [8.227, 11.072, 25.363], [6.93, 2.327, 25.742], [9.794, 9.447, 20.355], [5.912, 9.342, 22.187], [4.12, 5.818, 25.782], [0.313, 9.326, 24.256], [5.562, 9.324, 24.262], [3.109, 1.939, 12.853], [6.57, 2.748, 19.552], [8.471, 7.844, 20.077], [5.711, 2.208, 22.067], [7.487, 3.839, 16.951], [4.043, 10.075, 17.623], [8.725, 11.242, 20.36], [9.588, 2.554, 20.664], [8.206, 2.36, 22.092], [7.038, 11.617, 17.3], [9.329, 9.37, 18.371], [7.072, 5.597, 14.777], [5.782, 7.646, 20.196], [6.64, 2.403, 13.441], [7.647, 2.485, 18.095], [1.752, 8.394, 17.303], [7.849, 0.346, 14.902], [7.976, 8.141, 18.111], [7.678, 6.29, 18.237], [1.382, 1.98, 18.417], [8.465, 9.389, 21.964], [9.967, 5.146, 15.921], [3.116, 3.402, 14.098], [1.986, 7.147, 18.445], [2.745, 4.705, 12.745], [3.152, 10.602, 16.054], [6.495, 0.665, 13.938], [3.433, 8.182, 20.9], [5.012, 0.234, 14.878], [3.412, 10.751, 20.471], [6.432, 8.972, 18.141], [2.979, 2.507, 21.618], [4.776, 3.893, 14.448], [3.126, 2.411, 18.777], [3.044, 1.853, 15.524], [9.408, 2.308, 18.564]]}, "run_times": ["melt and quench of 2 cells with the learned potential PET-MAD, 64 runs (174 atoms): 2,181 to 5,642 s each on 4 vCPUs (AMD EPYC, Intel Xeon).", "r²SCAN relaxation, 128 runs (174 atoms): 111 to 949 s each on 16 vCPUs (AMD EPYC, Intel Xeon).", "HSE06 single point, 4 runs (174 atoms): 442 to 530 s each on 16 vCPUs (AMD EPYC)."]}